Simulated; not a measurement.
{"material": "amorphous Sn₄₃In₃₁Ga₁₄Zn₁₂ oxide", "family": "amorphous oxide semiconductors", "design": {"base": "Sn", "second": "In", "second_percent": 31, "third": "Ga", "third_percent": 14, "fourth": "Zn", "fourth_percent": 12}, "nominal_atomic_percent": {"Ga": 5.27, "In": 11.68, "O": 62.34, "Sn": 16.2, "Zn": 4.52}, "method": "One cell of this glass, which learned potentials quenched from the melt and DFT then relaxed. One cell's values scatter about the glass's. Springs kept the hot anions from pairing. So fast a quench leaves more disorder than a real glass has, and the composition may really crystallise or unmix. VASP then calculated the cells in r²SCAN+rVV10 at one k-point, without spin. A cell counts as relaxed if no force is over 0.15 eV/Å. A learned potential proposes how the ions follow a strain or a field, and directions in which it slides are pinned. That can leave one cell's modulus a fifth too high. The moduli are Voigt's averages, an upper bound. Neighbours are counted within 1.32 times the cation's usual distance to its three nearest anions, and their means are over the cations. The mean bond length averages each kind of bond's median. The formation energy is from the elements' crystals and molecules, whose runs had their own cutoff and k-meshes, with no correction. The electrons' responses are plain r²SCAN's. The spectrum is of independent electrons on a finer mesh, with the empty bands raised by HSE06's shift. Tauc's line is fitted where α is 30,000 to 200,000 per cm, and no gap is given where it ends well below the cells' lowest transitions. The index is at 633 nm, from ε∞ in a finite field, with that spectrum's dispersion.", "check_against_measurements": {"summary": "Against measurements on dense films and bulk glasses of oxides and oxynitrides, this method's mean error, and its root-mean-square error in a change, were: density 1% low and 5% (45 cases); Young's modulus 18% low and 21% (29 cases); index 1% high and 3% (34 cases); dielectric constant κ 3% low and 37% (76 cases); Tauc gap 13% low and 23% (31 cases, and 1 with no value). Over amorphous materials of all sorts, they were 1% high and 2% for 50 bond lengths, and 1% high and 13% for 53 coordination numbers. No formation energy or thermal conductivity was compared.", "properties": {"density": {"bar": "met", "least_change_taken_as_resolved": "12%"}, "Young's modulus": {"bar": "missed, with an error in a change of 21% (23% among films), against a bar of 11% and 64% for predicting no change", "least_change_taken_as_resolved": "26%"}, "refractive index": {"bar": "missed, with an error in a change of 4.1% among films, against a bar of 3.5% and 19% for predicting no change", "least_change_taken_as_resolved": "7%"}, "dielectric constant κ": {"bar": "missed, with an error in a change of 37% (45% among films), against a bar of 15% and 90% for predicting no change", "least_change_taken_as_resolved": "57%"}, "mean bond length": {"bar": "missed, with an error in a change of 2.7% among films, against a bar of 2% and 22% for predicting no change", "least_change_taken_as_resolved": "4%"}, "mean coordination number": {"bar": "missed, with an error in a change of 13% (15% among films), against a bar of 10% and 69% for predicting no change", "least_change_taken_as_resolved": "17%"}}}, "atoms_in_the_cell": {"Ga": 5, "In": 11, "O": 60, "Sn": 16, "Zn": 4}, "density_g_per_cm3": 6.372, "youngs_modulus_gpa": 124.261, "mean_coordination": 5.472, "mean_bond_length_angstrom": 2.065, "formation_energy_ev_per_atom": -1.797, "bulk_modulus_gpa": 119.163, "shear_modulus_gpa": 46.848, "failures": [], "structure_from_the_learned_potential": {"cubic_cell_side_angstrom": 10.737, "positions_angstrom": {"Ga": [[1.932, 3.21, 8.679], [6.277, 0.413, 1.929], [1.879, 7.944, 7.715], [6.325, 4.7, 9.293], [4.052, 5.648, 3.271]], "In": [[4.566, 10.181, 9.317], [8.959, 4.216, 0.085], [1.911, 0.615, 0.359], [4.617, 3.373, 1.295], [9.733, 7.96, 6.251], [7.551, 7.698, 8.787], [6.504, 7.352, 4.245], [3.806, 8.732, 1.851], [8.69, 1.899, 5.87], [10.628, 0.21, 8.491], [2.325, 3.396, 5.548]], "O": [[8.902, 0.644, 9.772], [1.739, 6.888, 0.339], [3.271, 9.784, 0.048], [8.456, 6.3, 7.316], [1.499, 1.485, 9.253], [5.805, 6.537, 8.464], [8.929, 2.543, 3.815], [0.027, 3.436, 1.438], [10.204, 8.605, 1.751], [10.423, 0.095, 3.871], [7.732, 0.134, 5.101], [5.689, 8.532, 5.901], [6.131, 3.922, 7.645], [5.088, 0.339, 6.296], [8.237, 4.597, 1.979], [6.141, 0.168, 0.126], [10.664, 0.767, 1.288], [3.239, 1.924, 1.6], [0.364, 9.699, 10.196], [8.971, 3.858, 6.587], [2.229, 10.44, 2.272], [0.282, 7.021, 8.535], [8.789, 8.411, 10.307], [7.326, 1.305, 7.452], [3.59, 8.961, 7.843], [0.423, 8.478, 4.765], [4.673, 7.365, 3.295], [0.709, 9.344, 7.26], [6.359, 9.504, 8.59], [0.149, 6.218, 6.009], [10.454, 1.136, 6.668], [4.852, 4.576, 10.377], [2.785, 7.548, 5.995], [4.057, 2.407, 4.783], [7.824, 5.422, 4.333], [5.499, 4.658, 2.746], [7.529, 5.841, 10.163], [2.133, 4.351, 10.166], [3.083, 5.066, 1.746], [1.084, 3.902, 7.161], [10.043, 6.057, 0.77], [2.769, 5.193, 4.527], [2.515, 10.497, 4.857], [7.379, 7.328, 2.233], [8.585, 7.96, 4.383], [3.371, 2.999, 7.356], [5.064, 1.472, 8.821], [4.651, 7.312, 0.422], [4.852, 10.431, 2.859], [6.692, 3.078, 5.297], [5.575, 5.912, 5.673], [3.04, 6.454, 8.324], [1.5, 2.271, 3.921], [0.24, 5.819, 3.18], [2.151, 7.823, 2.937], [8.002, 10.491, 2.097], [6.244, 2.236, 2.186], [7.241, 3.168, 10.133], [10.222, 4.107, 9.274], [8.505, 9.109, 7.353]], "Sn": [[10.571, 1.99, 2.865], [1.503, 6.751, 4.591], [9.278, 10.142, 0.591], [0.812, 9.343, 3.031], [7.271, 4.887, 6.262], [9.045, 6.366, 2.766], [6.833, 10.107, 6.696], [10.706, 7.676, 10.431], [3.403, 5.996, 10.246], [1.106, 5.094, 1.307], [3.305, 1.042, 3.486], [7.173, 3.604, 3.365], [4.565, 7.095, 7.024], [5.165, 2.254, 6.814], [10.258, 5.09, 7.587], [7.007, 1.319, 9.453]], "Zn": [[6.389, 6.609, 0.825], [8.63, 9.844, 3.809], [0.79, 10.645, 5.68], [3.783, 9.681, 5.974]]}}, "structure_relaxed_by_dft": {"cubic_cell_side_angstrom": 10.724, "positions_angstrom": {"Ga": [[1.913, 3.203, 8.669], [6.265, 0.412, 1.935], [1.881, 7.931, 7.703], [6.317, 4.703, 9.278], [4.057, 5.649, 3.274]], "In": [[4.567, 10.164, 9.311], [8.952, 4.223, 0.086], [1.896, 0.608, 0.347], [4.605, 3.369, 1.275], [9.722, 7.966, 6.256], [7.541, 7.686, 8.804], [6.505, 7.353, 4.238], [3.8, 8.706, 1.834], [8.676, 1.902, 5.856], [10.578, 0.187, 8.474], [2.324, 3.385, 5.541]], "O": [[8.874, 0.616, 9.759], [1.753, 6.899, 0.34], [3.258, 9.759, 0.043], [8.432, 6.303, 7.309], [1.469, 1.475, 9.23], [5.801, 6.526, 8.442], [8.909, 2.54, 3.795], [0.033, 3.434, 1.438], [10.183, 8.577, 1.772], [10.416, 0.107, 3.866], [7.719, 0.134, 5.095], [5.706, 8.512, 5.906], [6.131, 3.912, 7.629], [5.092, 0.332, 6.305], [8.233, 4.615, 1.974], [6.138, 0.16, 0.127], [10.622, 0.778, 1.269], [3.241, 1.912, 1.578], [0.366, 9.679, 10.19], [8.958, 3.864, 6.554], [2.203, 10.437, 2.26], [0.283, 6.997, 8.528], [8.778, 8.386, 10.315], [7.335, 1.301, 7.45], [3.595, 8.939, 7.84], [0.428, 8.469, 4.768], [4.679, 7.373, 3.286], [0.712, 9.334, 7.258], [6.355, 9.474, 8.585], [0.153, 6.222, 6.006], [10.433, 1.141, 6.663], [4.834, 4.571, 10.35], [2.789, 7.552, 5.972], [4.055, 2.396, 4.777], [7.815, 5.428, 4.327], [5.526, 4.702, 2.684], [7.517, 5.839, 10.166], [2.112, 4.356, 10.156], [3.078, 5.037, 1.762], [1.078, 3.9, 7.138], [10.041, 6.052, 0.764], [2.774, 5.184, 4.533], [2.514, 10.484, 4.843], [7.377, 7.338, 2.228], [8.582, 7.955, 4.396], [3.373, 3.008, 7.359], [5.058, 1.475, 8.813], [4.646, 7.281, 0.425], [4.835, 10.408, 2.856], [6.675, 3.081, 5.278], [5.542, 5.895, 5.651], [3.039, 6.423, 8.293], [1.506, 2.28, 3.896], [0.239, 5.81, 3.181], [2.146, 7.797, 2.919], [7.991, 10.477, 2.105], [6.224, 2.242, 2.192], [7.231, 3.166, 10.136], [10.196, 4.098, 9.246], [8.531, 9.129, 7.386]], "Sn": [[10.556, 1.987, 2.855], [1.503, 6.739, 4.585], [9.255, 10.116, 0.599], [0.815, 9.325, 3.037], [7.254, 4.893, 6.247], [9.046, 6.388, 2.755], [6.844, 10.091, 6.702], [10.702, 7.664, 10.417], [3.395, 5.993, 10.217], [1.111, 5.091, 1.308], [3.302, 1.042, 3.469], [7.17, 3.615, 3.351], [4.562, 7.09, 7.008], [5.158, 2.254, 6.797], [10.238, 5.083, 7.565], [6.999, 1.325, 9.445]], "Zn": [[6.348, 6.5, 0.9], [8.635, 9.836, 3.812], [0.798, 10.645, 5.68], [3.782, 9.67, 5.962]]}}, "run_times": ["melt and quench on the learned potential PET-MAD-S 1.6 (with VASP's single points, to correct its pressure), 6 runs (96 to 101 atoms): 2,989 to 5,560 s each on 16 vCPUs (AMD EPYC).", "r²SCAN+rVV10 relaxation in VASP, 6 runs (96 to 101 atoms): 871 to 3,248 s each on 16 vCPUs (AMD EPYC, Intel Xeon).", "r²SCAN response to a field in VASP, 4 runs (98 to 101 atoms): 1,617 to 3,404 s each on 16 vCPUs (AMD EPYC, Intel Xeon).", "r²SCAN+rVV10 force constants in VASP, 4 runs (98 to 101 atoms): 1,430 to 2,510 s each on 16 vCPUs (AMD EPYC, Intel Xeon).", "r²SCAN+rVV10 elastic constants in VASP, 5 runs (96 to 101 atoms): 3,002 to 6,463 s each on 16 vCPUs (AMD EPYC, Intel Xeon).", "HSE06 levels in VASP, 4 runs (98 to 101 atoms): 271 to 433 s each on 16 vCPUs (AMD EPYC, Intel Xeon).", "r²SCAN optical spectrum in VASP, 4 runs (98 to 101 atoms): 1,256 to 2,367 s each on 16 vCPUs (AMD EPYC, Intel Xeon).", "r²SCAN+rVV10 elastic constants in VASP, with no result: 5,830 s on 16 vCPUs (AMD EPYC)."]}